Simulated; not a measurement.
{"formula": "Ba2CrN3", "space_group": "Cmce", "property": "orbital make-up of the electronic states", "method": {"name": "r²SCAN, with Löwdin's projections of the states", "program": "our DFT code", "known_error": "In our tests on 61 crystals, our DFT code and VASP agreed within 0.05 eV on a centre and 1 point on a share nine times in ten, but another choice of orbitals often changes a share by 10 to 60% of itself, and typically moves a centre by 0.1 eV, or by 0.3 for an early metal's d and 0.7 for a metal's p."}, "notes": ["Our DFT code projects the states on free atoms' orbitals, made orthogonal by Löwdin's method, and our own script averages over energy, so counts and shares are approximate.", "A shell's centre is the mean energy of the middle 80% of its filled states, over all its element's atoms, and its marks are the means around their 10% and 90% points. Its count includes its share of the bonds, so a formally empty shell has one too.", "What a shell has below the lowest energy that is counted, as in the 2s bands of N, O and F, is left out, so its count can be short.", "Energies are from the Fermi level, and states are counted down to −12 eV, or −17 for Ba 5p. A shell may have gaps between its marks, so its centre is a mean and needn't be a level. Weight in a distant band can pull a mark far out, and the centre too.", "Densities of states are of both spins, and are converged to about 5%, except beside narrow peaks and in dips. Those at the Fermi level are averaged over about 0.1 eV, so beside a steep edge they take in its tail.", "The rest of the states lies in shells that aren't named, such as most elements' outer s, or in no orbital, as between the atoms. Most metals' empty p shells aren't projected on, so their neighbours' counts and shares take in part of that weight.", "The empty d shell of Ba is projected on for the shares, and not for the counts.", "The d shell of Ba is wide enough to take in part of the neighbours' states, so its weight at the Fermi level can be too high.", "These states are calculated without spin–orbit coupling, which would split Ba 5p.", "The remaining notes are on the crystal's structure and ground state.", "r²SCAN can give a metal moments that are too large, or that the real one lacks, and can choose the wrong order."], "caution": "The crystal's structure or ground state is in some doubt; see the notes after the results.", "values": {"filled_shells": {"Ba 5p": {"electrons_per_atom": 5.9, "centre_eV": -13.77, "lower_mark_eV": -15.4, "upper_mark_eV": -12.6}, "Cr 3d": {"electrons_per_atom": 4.3, "centre_eV": -4.37, "lower_mark_eV": -5.5, "upper_mark_eV": -1.3}, "N 2p": {"electrons_per_atom": 4.3, "centre_eV": -3.76, "lower_mark_eV": -5.4, "upper_mark_eV": -2.2}}, "states_at_the_fermi_level_per_eV_per_atom": 0.14, "mean_states_per_eV_per_atom_in_ranges_from_the_fermi_level": {"−1.5 to 0 eV": 0.11, "−0.3 to 0 eV": 0.27, "0 to 0.3 eV": 0.35, "0 to 1.5 eV": 0.52}, "shares_at_the_fermi_level_percent": {"Cr 3d": 49, "N 2p": 26, "Ba 5d": 21, "the rest": 5}, "states_at_the_fermi_level_per_eV_per_atom_of_its_element": {"Ba 5d": 0.086, "Cr 3d": 0.4, "N 2p": 0.07}}, "structure": {"cell": {"a": 5.799, "b": 11.552, "c": 12.879}, "sites": [["Ba", "8f", 0, 0.0598, 0.1421], ["Ba", "8f", 0, 0.1429, 0.5806], ["Cr", "8f", 0, 0.2413, 0.3321], ["N", "8e", 0.25, 0.2678, 0.25], ["N", "8f", 0, 0.0962, 0.3681], ["N", "8f", 0, 0.1675, 0.9406]], "relaxed_in": "r²SCAN", "starting_structure": "a calculated one from the Materials Project"}, "ground_state": {"method": "r²SCAN", "program": "our DFT code", "energy_above_hull_meV_per_atom": 44, "magnetic_order": "antiferromagnetic"}, "notes_on_the_results": {"notes": ["Within 1.5 eV of the Fermi level the density of states, per eV and atom and averaged over about 0.1 eV, is highest (0.84) at the upper end of that range. Unaveraged, it is under 0.002, as in a gap or a very light band, from about −1.82 to −0.87 eV.", "The remaining notes are on the crystal's structure and ground state.", "The crystal lies 44 meV per atom above another structure of this formula, one built by analogy with a form of Sr₂CrN₃, in space group P-1.", "In its magnetic order, a distortion shifts atoms by up to 0.02 Å, which is averaged out in the structure that is given.", "The ground state's bands, in r²SCAN, touch or overlap only slightly, and that functional can close a real gap."]}, "run_times": {"this_property": ["Our DFT code, r²SCAN single point with density of states, 2 runs (48 atoms, 72 k-points, 385-point k-mesh for the density of states, spin-polarised): 14 to 28 min each on 16 vCPUs.", "Of these, the runs added for the analysis of the shells (methods run: r²SCAN) used 3.8 vCPU-hours.", "Of these, the runs added for the analysis of the Fermi level (methods run: r²SCAN) used 7.5 vCPU-hours.", "A calculation may also rest on runs that weren't added for it."]}}